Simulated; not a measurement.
{"formula": "GaN", "crystal": "GaN", "space_group": "P6_3mc", "property": "how much a point defect lowers the lattice thermal conductivity", "of": {"defect": "K on Ga's site", "site": "2b (0.3333, 0.6667, 0)", "charge": -2, "unpaired_electrons": 0, "guest's_distance_from_that_site_in_r²SCAN_Å": 0.12, "masses_amu": {"K": 39.1, "Ga": 69.7}, "1e20_per_cm3_as_percent_of_the_atoms": 0.11}, "series": ["Defects on Ga's site in GaN, at a charge of −2, as scatterers of heat", "K on Ga's site in GaN, at each charge, as a scatterer of heat", "K on Ga's site in different crystals, at a charge of −2, as a scatterer of heat"], "method": {"programs": "VASP 6.6.1 for the forces, phono3py 4.13 for three-phonon scattering and the Boltzmann equation, FourPhonon 1.3 for four-phonon scattering, and our own scripts for the sum over the three lowest branches, isotope scattering (by Tamura's formula), relaxations, force constants and T-matrix", "steps": ["The defect's spin and starting structure were taken from a separate search of ours in VASP, among several structures.", "It was relaxed in r²SCAN in supercells of 72 and 192 sites, and from r²SCAN's structure in HSE06 and in PBEsol in 72, each at that method's own lattice constants, in a uniform background charge. Since one k-point can distort a defect in the small supercell, r²SCAN relaxed it there with 3 symmetric ones, and the force that one alone then leaves was taken out of the other two methods' relaxations. Its distances and stretching constants are given for the large supercell in r²SCAN, and for the small one in the other two.", "In each of those, force constants were calculated for the guest and its first neighbours, and for any far-moved or spin-bearing atoms and their neighbours, by moves of ±0.02 Å, with symmetry used for equivalent atoms. In r²SCAN's small supercell that was done for the nearest 18 atoms, out to about the second neighbours, and every method takes the outer ones' part from there. HSE06 and PBEsol take the change from the small supercell to the large one from r²SCAN. Further out, to about 9 Å, the change in the force constants comes from the defect's strain and the pure crystal's third-order constants.", "Each phonon's rate of scattering is the T-matrix's, which holds to all orders for one defect in an endless crystal (after Mingo and others, 2010). It's averaged over the defect's orientations, multiplied by the concentration, and added to the phonon's other rates. A rate that is given for a frequency is a weighted mean over the phonons within about 12% of it, each scaled to it as the fourth power (or within about 20% and as the square, for the pure crystal's). So near a sharp resonance it can be far from the rate at that very frequency. Mass and bonds interfere, so their separate parts don't add up to the whole. A resonance here is a frequency at which one scattering channel's phase shift rises through an odd multiple of π/2, where that channel scatters as strongly as it can. It may be sharp or very broad, and is counted only if the shift goes on by at least 0.1π before it falls back. The shifts are found with the crystal's spectrum smoothed over about 0.2% of its highest frequency, so a resonance that needs a sharper feature of that spectrum, such as a flat band's edge, isn't counted. In 200 tests on coarser grids of frequencies and wavevectors, 96% gave the same result within 3%. In the others the lowest resonance moved by up to 60%, or was found on only one grid.", "The pure crystal was relaxed in each method, at 0 K and with no thermal expansion. HSE06's was relaxed in r²SCAN with the hybrid's change in the forces and stress added, as found in a supercell of 72 atoms.", "Its harmonic force constants come from moving each atom by ±0.02 Å, in r²SCAN in a supercell of 192 atoms. HSE06's and PBEsol's are those, plus the method's own difference from r²SCAN in 72 atoms. Each supercell has one k-point, away from Γ, and a cutoff of 420 eV. The dipoles' long-range part has VASP's Born charges in PBEsol, and the electronic permittivity in r²SCAN from our DFT code. It's multiplied by 1.05 in HSE06 and 0.91 in PBEsol, as fitted to their distant force constants.", "Its third- and fourth-order constants were fitted to the forces in small, randomly shaken supercells, in r²SCAN and in PBEsol. HSE06 has no fit of its own. It takes r²SCAN's, with the third order multiplied by 0.99, the ratio of the two methods' cubic forces in one shaken supercell.", "The conductivity is the lattice's alone, with three-phonon, four-phonon and natural isotope scattering, and is a mean over directions unless one is named. Relaxation times were summed over a mesh of 10,935 wavevectors, except in the three lowest branches, which our own script summed over 6,000 distinct ones that crowd towards Γ. There the three- and four-phonon rates are interpolated, with the three-phonon ones near Γ calculated on meshes two and four times as fine. For longer waves than were calculated, both are taken to fall as the square of the frequency. What the full solution of the Boltzmann equation adds to the relaxation times' result was taken from a mesh of 2,025 wavevectors, and the tunnelling between branches was added."], "known_error": "This method missed our pass mark against measurements at 300 K. For 11 impurities that give few free carriers, r²SCAN's added thermal resistivity is typically off by a factor of 1.6, either way, where the mark was 1.5. The worst three are off by 2.5 to 3, and the conductivity itself typically by 22%. Of 21 pairs of their samples that differ clearly, 15 are in the right order. A twelfth impurity gave no result. It's much worse for dopants that give free carriers. For five in Si, 3C-SiC and GaN, the measured added resistivity is typically four times r²SCAN's, and can be far more, probably because the carriers' own scattering is left out. So these values aren't those of a crystal with that many free carriers. The change in the force constants is cut off beyond the nearest atoms, in every method alike. Against r²SCAN's own forces for a frozen sound wave, on ten dopants, that put the bonds' part of the scattering off by about 10% in the middle of the acoustic band, and by a typical factor of 1.5 (2.7 at worst) at the lowest frequencies tested, either way. Against published calculations of 12 defects, r²SCAN's added resistivity is within 40% for nine. For three shallow dopants it's about two to four times smaller than theirs, which we haven't explained."}, "results": {"r²SCAN": {"mean_conductivity_at_300_K_without_free_carriers_W_per_m_K": {"pure": 236, "1e17 per cm³": 236, "1e18 per cm³": 229, "1e19 per cm³": 188, "1e20 per cm³": 91.5, "1e21 per cm³": 28.4}, "defects_per_cm3_that_lower_it_by": {"a tenth": 3.8e+18, "half": 5.4e+19}, "with_1e20_defects_per_cm3": {"fall_at_300_K_percent": 61, "added_thermal_resistivity_at_300_K_m_K_per_kW": 6.7, "conductivity_at_300_K_with_part_of_the_scattering_W_per_m_K": {"the change of mass alone": 186, "the change of the bonds alone": 84.4}, "other_conductivities_W_per_m_K": {"across c, at 300 K": {"pure": 234, "with_defects": 91.0}, "along c, at 300 K": {"pure": 241, "with_defects": 92.3}, "at 200 K": {"pure": 388, "with_defects": 122}, "at 400 K": {"pure": 169, "with_defects": 75.0}, "at 600 K": {"pure": 106, "with_defects": 56.4}, "with boundaries that limit free paths to 20 nm, at 300 K": {"pure": 21.3, "with_defects": 15.5}, "with boundaries that limit free paths to 100 nm, at 300 K": {"pure": 61.5, "with_defects": 32.2}, "with boundaries that limit free paths to 1000 nm, at 300 K": {"pure": 147, "with_defects": 54.8}}, "below_which_half_of_the_heat_is_carried_by_relaxation_times_at_300_K": {"frequency_THz": {"pure": 3.5}, "free_path_nm": {"pure": 350}}, "mean_scattering_rates_of_phonons_at_300_K_per_ns": {"1 THz": {"by_the_defects": 0.33, "by_their_mass_alone": 0.0085, "by_their_bonds_alone": 0.35, "in_the_pure_crystal": 1.3}, "1.5 THz": {"by_the_defects": 1.8, "by_their_mass_alone": 0.043, "by_their_bonds_alone": 2.3, "in_the_pure_crystal": 2.2}, "2 THz": {"by_the_defects": 7.6, "by_their_mass_alone": 0.14, "by_their_bonds_alone": 17, "in_the_pure_crystal": 3.9}, "3 THz": {"by_the_defects": 150, "by_their_mass_alone": 0.73, "by_their_bonds_alone": 160, "in_the_pure_crystal": 12}, "4 THz": {"by_the_defects": 95, "by_their_mass_alone": 3.0, "by_their_bonds_alone": 79, "in_the_pure_crystal": 30}, "6 THz": {"by_the_defects": 60, "by_their_mass_alone": 24, "by_their_bonds_alone": 73, "in_the_pure_crystal": 27}}}, "lowest_resonance": {"frequency_THz": 2.7}, "the_guest's_neighbours": [{"to": "3 N", "stretching_constant_eV_per_Å2": 6.0}, {"to": "1 N", "distance_Å": 2.44, "stretching_constant_eV_per_Å2": 5.3}], "Ga's_neighbours_in_the_pure_crystal": [{"to": "4 N", "distance_Å": 1.95, "stretching_constant_eV_per_Å2": 8.2}], "principal_stiffnesses_against_moving_that_atom_alone_eV_per_Å2": {"K": [10.0, 10.0, 10.5], "Ga in the pure crystal": [18.7, 19.2, 19.2]}}, "HSE06": {"mean_conductivity_at_300_K_without_free_carriers_W_per_m_K": {"pure": 234, "1e17 per cm³": 234, "1e18 per cm³": 228, "1e19 per cm³": 190, "1e20 per cm³": 95.2, "1e21 per cm³": 30.3}, "defects_per_cm3_that_lower_it_by": {"a tenth": 4.2e+18, "half": 6e+19}, "with_1e20_defects_per_cm3": {"fall_at_300_K_percent": 59, "added_thermal_resistivity_at_300_K_m_K_per_kW": 6.2, "conductivity_at_300_K_with_part_of_the_scattering_W_per_m_K": {"the change of mass alone": 189, "the change of the bonds alone": 88.0}, "other_conductivities_W_per_m_K": {"across c, at 300 K": {"pure": 235, "with_defects": 95.6}, "along c, at 300 K": {"pure": 234, "with_defects": 94.4}, "at 200 K": {"pure": 390, "with_defects": 129}, "at 400 K": {"pure": 167, "with_defects": 77.4}, "at 600 K": {"pure": 104, "with_defects": 57.6}, "with boundaries that limit free paths to 20 nm, at 300 K": {"pure": 21.5, "with_defects": 15.7}, "with boundaries that limit free paths to 100 nm, at 300 K": {"pure": 60.9, "with_defects": 32.5}, "with boundaries that limit free paths to 1000 nm, at 300 K": {"pure": 144, "with_defects": 55.5}}, "below_which_half_of_the_heat_is_carried_by_relaxation_times_at_300_K": {"frequency_THz": {"pure": 3.4}, "free_path_nm": {"pure": 370}}, "mean_scattering_rates_of_phonons_at_300_K_per_ns": {"1 THz": {"by_the_defects": 0.3, "by_their_mass_alone": 0.0082, "by_their_bonds_alone": 0.32, "in_the_pure_crystal": 1.2}, "1.5 THz": {"by_the_defects": 1.6, "by_their_mass_alone": 0.041, "by_their_bonds_alone": 2.0, "in_the_pure_crystal": 2.1}, "2 THz": {"by_the_defects": 6.5, "by_their_mass_alone": 0.13, "by_their_bonds_alone": 13, "in_the_pure_crystal": 3.9}, "3 THz": {"by_the_defects": 150, "by_their_mass_alone": 0.69, "by_their_bonds_alone": 190, "in_the_pure_crystal": 12}, "4 THz": {"by_the_defects": 99, "by_their_mass_alone": 2.7, "by_their_bonds_alone": 77, "in_the_pure_crystal": 30}, "6 THz": {"by_the_defects": 59, "by_their_mass_alone": 23, "by_their_bonds_alone": 70, "in_the_pure_crystal": 29}}}, "lowest_resonance": {"frequency_THz": 2.9}, "the_guest's_neighbours": [{"to": "3 N", "distance_Å": 2.36, "stretching_constant_eV_per_Å2": 6.7}, {"to": "1 N"}], "Ga's_neighbours_in_the_pure_crystal": [{"to": "3 N", "distance_Å": 1.94, "stretching_constant_eV_per_Å2": 8.1}, {"to": "1 N", "distance_Å": 1.95, "stretching_constant_eV_per_Å2": 7.6}], "principal_stiffnesses_against_moving_that_atom_alone_eV_per_Å2": {"K": [10.3, 10.3, 10.4], "Ga in the pure crystal": [18.4, 19.4, 19.4]}}, "PBEsol": {"mean_conductivity_at_300_K_without_free_carriers_W_per_m_K": {"pure": 221, "1e17 per cm³": 220, "1e18 per cm³": 214, "1e19 per cm³": 178, "1e20 per cm³": 88.6, "1e21 per cm³": 27.9}, "defects_per_cm3_that_lower_it_by": {"a tenth": 4e+18, "half": 5.8e+19}, "with_1e20_defects_per_cm3": {"fall_at_300_K_percent": 60, "added_thermal_resistivity_at_300_K_m_K_per_kW": 6.8, "conductivity_at_300_K_with_part_of_the_scattering_W_per_m_K": {"the change of mass alone": 176, "the change of the bonds alone": 81.9}, "other_conductivities_W_per_m_K": {"across c, at 300 K": {"pure": 220, "with_defects": 88.3}, "along c, at 300 K": {"pure": 223, "with_defects": 89.1}, "at 200 K": {"pure": 367, "with_defects": 119}, "at 400 K": {"pure": 157, "with_defects": 72.2}, "at 600 K": {"pure": 97.0, "with_defects": 53.6}, "with boundaries that limit free paths to 20 nm, at 300 K": {"pure": 20.6, "with_defects": 15.0}, "with boundaries that limit free paths to 100 nm, at 300 K": {"pure": 58.6, "with_defects": 31.2}, "with boundaries that limit free paths to 1000 nm, at 300 K": {"pure": 138, "with_defects": 53.0}}, "below_which_half_of_the_heat_is_carried_by_relaxation_times_at_300_K": {"frequency_THz": {"pure": 3.4}, "free_path_nm": {"pure": 350}}, "mean_scattering_rates_of_phonons_at_300_K_per_ns": {"1 THz": {"by_the_defects": 0.36, "by_their_mass_alone": 0.0092, "by_their_bonds_alone": 0.38, "in_the_pure_crystal": 1.3}, "1.5 THz": {"by_the_defects": 2.0, "by_their_mass_alone": 0.046, "by_their_bonds_alone": 2.6}, "2 THz": {"by_the_defects": 8.8, "by_their_mass_alone": 0.15, "by_their_bonds_alone": 26, "in_the_pure_crystal": 4.1}, "3 THz": {"by_the_defects": 160, "by_their_mass_alone": 0.79, "by_their_bonds_alone": 110, "in_the_pure_crystal": 13}, "4 THz": {"by_the_defects": 86, "by_their_mass_alone": 3.5, "by_their_bonds_alone": 77, "in_the_pure_crystal": 33}, "6 THz": {"by_the_defects": 56, "by_their_mass_alone": 26, "by_their_bonds_alone": 71, "in_the_pure_crystal": 29}}}, "lowest_resonance": {"frequency_THz": 2.6}, "the_guest's_neighbours": [{"to": "3 N", "distance_Å": 2.36, "stretching_constant_eV_per_Å2": 6.3}, {"to": "1 N"}], "Ga's_neighbours_in_the_pure_crystal": [{"to": "4 N", "distance_Å": 1.95, "stretching_constant_eV_per_Å2": 7.9}], "principal_stiffnesses_against_moving_that_atom_alone_eV_per_Å2": {"K": [9.7, 9.7, 10.0], "Ga in the pure crystal": [17.7, 18.4, 18.4]}}}, "structure": {"host": {"cell_in_Å": {"r²SCAN": {"a": 3.189, "c": 5.193}, "HSE06": {"a": 3.184, "c": 5.18}, "PBEsol": {"a": 3.181, "c": 5.182}}, "sites_in_r²SCAN": [["Ga", "2b", 0.3333, 0.6667, 0.0], ["N", "2b", 0.3333, 0.6667, 0.3768]], "starting_structure": "a calculated one from the Materials Project"}, "the_guest's_place_in_r²SCAN_as_fractions_of_the_cell": [0.334, 0.667, 0.024], "nearby_atoms_in_r²SCAN_in_Å_from_the_guest_with_x_along_a_and_y_in_the_plane_of_a_and_b": [["K", 0.0, 0.0, 0.0], ["N", -1.92, -1.11, -0.91], ["N", 1.92, -1.11, -0.91], ["N", 0.0, 2.22, -0.91], ["N", 0.0, 0.0, 2.44], ["Ga", 1.62, -0.94, 2.54], ["Ga", 0.0, 1.87, 2.54], ["Ga", -1.62, -0.94, 2.54], ["Ga", -1.59, 2.8, -0.15], ["Ga", 1.63, -2.77, -0.15], ["Ga", 3.22, -0.02, -0.15], ["Ga", 1.59, 2.8, -0.15], ["Ga", -3.22, -0.03, -0.15], ["Ga", -1.63, -2.77, -0.15], ["Ga", 1.63, -0.94, -2.74], ["Ga", 0.0, 1.88, -2.74], ["Ga", -1.63, -0.94, -2.74], ["N", 0.0, 0.0, -3.35]]}, "notes": {"on all the methods": ["These values are for this defect alone, spread at random, with no clusters or precipitates. The higher concentrations may be far more than the crystal can dissolve.", "A charged defect comes with free carriers or with other defects that balance its charge, and their own scattering is left out, as is any heat that carriers conduct. For a shallow dopant, the free carriers can scatter more than the dopant does.", "The charge's pull on the ions is included only within the supercell. In 16 tests in r²SCAN, carrying it on to 11 Å by Coulomb's law typically raised the added resistivity by about 10% (from −4 to +21%), so it's probably a little low here, unless other charges screen that pull. The rates at the lowest frequencies typically rose by half, and at most nearly threefold, while some others fell. In 56 more tests it moved the lowest resonance by over 10% in about a tenth, and at most by a factor of two.", "Spin–orbit coupling is left out.", "In r²SCAN, the added resistivity at 1e20 per cm³ changes by 1.7% without the finest mesh of wavevectors, by relaxation times, and by 0.12% if the second neighbours' own force constants come from the strain alone.", "The pure crystal's own force constants and scattering rates were calculated once beforehand, in 599 core-hours, which the runs below leave out.", "VASP prints its BRMIX warning once in a charged cell's first, rough run, since that starts from neutral atoms' density. That one is harmless."]}, "run_times": ["r²SCAN relaxation in VASP, 4 runs (72 to 192 atoms): 323 to 2,871 s each on 32 vCPUs (AMD EPYC).", "r²SCAN relaxation in VASP (72 atoms): 233 s on 16 vCPUs (AMD EPYC).", "r²SCAN force constants in VASP, 2 runs (72 atoms): 1,422 to 2,174 s each on 16 vCPUs (AMD EPYC, Intel Xeon).", "the change in the force constants, and the supercell's stability, 4 runs: 2 s each on 4 vCPUs (AMD EPYC, Intel Xeon).", "r²SCAN force constants in VASP, 6 runs (192 atoms): 2,495 to 6,203 s each on 32 vCPUs (AMD EPYC, Intel Xeon).", "the T-matrix, and the Boltzmann equation in phono3py, 3 runs: 187 to 262 s each on 16 vCPUs (AMD EPYC, Intel Xeon).", "the scattering's phase shifts, for any resonances, 3 runs: 53 to 68 s each on 16 vCPUs (AMD EPYC).", "HSE06 relaxation in VASP (72 atoms): 1,152 s on 32 vCPUs (AMD EPYC).", "HSE06 force constants in VASP, 6 runs (72 atoms): 1,293 to 2,076 s each on 32 vCPUs (AMD EPYC, Intel Xeon).", "PBEsol relaxation in VASP (72 atoms): 252 s on 16 vCPUs (Intel Xeon).", "PBEsol force constants in VASP (72 atoms): 2,229 s on 16 vCPUs (Intel Xeon)."]}